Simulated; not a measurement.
{"formula": "AlSiO3(OH)", "space_group": "P2_1/c", "property": "large polarons", "method": {"name": "r²SCAN, by Fröhlich's model and Feynman's solution of it, from the band masses, the Born charges and the vibrations at Γ", "program": "dft", "known_error": "In our tests on six simple semiconductors and halides, the electrons' coupling lay within 20% of the value that follows from measurements in five (listed by Devreese, arXiv:cond-mat/0004497) and was half of it in CuCl (whose measured phonon we took from memory), and holes, edges of d or f bands and compounds of Pb, Bi or Po weren't tested."}, "notes": ["Masses are in electron masses, at the polar phonons' energy from each band edge, and α is the Fröhlich coupling. The model leaves out short-range forces, which can trap a carrier whatever its α.", "The remaining notes are on the crystal's structure and ground state.", "The measured crystal that matches it was made under high pressure, and may be only metastable at normal pressure.", "The gap in r²SCAN is typically 20 to 30% too narrow, by our tests."], "values": {"electron_frohlich_coupling": 1.66, "electron_polaron_binding_meV": 186, "electron_polaron_mass_m_e": 0.6, "hole_frohlich_coupling": 4.33, "hole_polaron_binding_meV": 511, "hole_polaron_mass_m_e": 9.5, "mean_longitudinal_polar_phonon_meV": 110}, "structure": {"cell": {"a": 7.002, "b": 4.373, "c": 9.185, "beta": 129.99}, "sites": [["Al", "4e", 0.1397, 0.029, 0.4353], ["H", "4e", 0.1373, 0.5359, 0.6878], ["Si", "4e", 0.4076, 0.0265, 0.8199], ["O", "4e", 0.1307, 0.7037, 0.7592], ["O", "4e", 0.1376, 0.1945, 0.6243], ["O", "4e", 0.3734, 0.1886, 0.9796], ["O", "4e", 0.3938, 0.7007, 0.1535]], "relaxed_in": "r²SCAN", "starting_structure": "a measured one from the Crystallography Open Database"}, "ground_state": {"method": "r²SCAN", "program": "dft", "energy_above_hull_meV_per_atom": 63, "magnetic_order": "none"}, "notes_on_the_results": {"notes": ["ε∞ is 3.04 and ε₀ is 9.53, and 1/ε∞ − 1/ε₀, as a mean over directions, is 0.223. The longitudinal polar modes that screen most lie between 73 and 159 meV.", "Electrons, at Γ: the conductivity mass is 0.44, and α uses ⟨√m⟩² = 0.43. Summed over the polar modes, α is 1.66, and with a mean phonon of 110 meV the length √(ħ/2mω) is 9.0 Å. The polaron is bound by 186 meV, and its mass is 0.60.", "Holes, at Γ: the conductivity mass is 2.8, and α uses ⟨√m⟩² = 3.0. Summed over the polar modes, α is 4.33, and with a mean phonon of 111 meV the length √(ħ/2mω) is 3.4 Å. The polaron is bound by 511 meV, and its mass is 9.5. With the band's anisotropy, the coupling adds to the polaron's mass, to first order, as α = 4.98 would in a round band. By direction and band, the masses run from about 1.3 to 7.4 or more, so one mass stands for them only roughly. So heavy a carrier, with so short a length, may really be a small polaron, which this model doesn't describe.", "Each band within 0.12 eV of an edge is calculated out to 0.4 Å⁻¹ from it, and interpolated smoothly between the calculated directions. The conductivity mass is from the carriers' mean squared speed in those bands, by Boltzmann's weights. Their kT is set to two fifths of the phonons' energy, so that a parabolic band's current would be carried at that energy.", "For the coupling and the range of masses, a band is taken as a parabola in each direction, which understates α and the polaron's mass where it flattens further out. Where it doesn't reach the phonons' energy, the parabola is fitted where it comes nearest to that, and is rough. In the coupling, a split-off band counts by its Boltzmann factor at 300 K, or is left out if it's over 0.04 eV away and flat in some direction. A polaron's mass is the conductivity mass times the factor that Feynman's whole solution gives for the ellipsoid that best fits its band."]}, "run_times": {"this_property": ["r²SCAN DFPT Γ-point phonons, permittivity and Born charges with their ground state (28 atoms, 48 k-points, further k-points of its own for the field's response): 70 s on 16 vCPUs (Intel Xeon).", "r²SCAN single point with band energies (28 atoms, 48 k-points, bands at 105 k-points): 32 s on 16 vCPUs (Intel Xeon).", "Together these used 27 vCPU-minutes."]}}